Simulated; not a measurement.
{"formula": "Gd2O3", "space_group": "C2/m", "property": "electronic permittivity and Born charges", "method": {"name": "HSE06 perturbation theory, with the ions held, on the structure from r²SCAN, in its magnetic order", "program": "dft", "known_error": "In our tests of HSE06 on 15 magnetic insulators, beside four in which it gave no value or didn't finish, the electronic permittivity was typically 6% from the measured one, and no crystal's mean error was much over 10%, except in two compounds of Eu, whose values were 20 and 51% too high."}, "notes": ["The indices and the reflectance, at normal incidence, hold well below the gap and above the vibrations, and the polarisability is by Clausius and Mossotti's relation. A single permittivity is a mean over directions, and the single index and the reflectance follow from the mean electronic permittivity. The principal indices are listed lowest first, and the birefringence is their spread.", "Tensors have x along a and y in the plane of a and b, and a Born tensor is that of the atom at its site's listed position, with a row for each direction of the field. An element's sites are numbered in the structure's order.", "The structure's stability wasn't tested in HSE06.", "The remaining notes are on the crystal's structure and ground state.", "A real form can lie above another if it is made at high pressure or temperature. DFT can also misrank two forms, as r²SCAN puts rutile above anatase, and hcp Co above bcc.", "The gap in r²SCAN is typically 20 to 30% too narrow, by our tests.", "r²SCAN can choose the wrong magnetic order, or give one to a crystal that really has none."], "caution": "The crystal's structure or ground state is in some doubt; see the notes after the results.", "values": {"electronic_permittivity": 4.05, "refractive_index": 2.01, "principal_refractive_indices": [1.989, 2.023, 2.028], "birefringence": 0.039, "reflectance_below_the_gap": 0.113, "electronic_polarisability_Å3_per_formula_unit": 8.71, "electronic_permittivity_tensor": [[3.96, 0, 0.02], [0, 4.11, 0], [0.02, 0, 4.09]], "born_charges_e": [{"site": "Gd1", "mean": 3.82, "tensor": [[3.75, 0, 0.04], [0, 3.87, 0], [-0.01, 0, 3.83]]}, {"site": "Gd2", "mean": 3.82, "tensor": [[3.63, 0, -0.25], [0, 3.75, 0], [-0.2, 0, 4.07]]}, {"site": "Gd3", "mean": 3.88, "tensor": [[3.74, 0, 0.38], [0, 4.07, 0], [0.38, 0, 3.81]]}, {"site": "O1", "mean": -2.54, "tensor": [[-2.25, 0, 0.04], [0, -2.8, 0], [0.1, 0, -2.58]]}, {"site": "O2", "mean": -2.56, "tensor": [[-2.43, 0, 0.37], [0, -2.63, 0], [0.33, 0, -2.62]]}, {"site": "O3", "mean": -2.54, "tensor": [[-2.35, 0, -0.46], [0, -2.56, 0], [-0.49, 0, -2.71]]}, {"site": "O4", "mean": -2.57, "tensor": [[-2.82, 0, -0.06], [0, -2.35, 0], [-0.03, 0, -2.54]]}, {"site": "O5", "mean": -2.57, "tensor": [[-2.4, 0, -0.04], [0, -2.76, 0], [-0.01, 0, -2.55]]}]}, "measured": ["Measured on Gd2O3 (phase not stated): electronic permittivity 4.4 (from n squared).", "Measured on Gd2O3 (Ia-3): electronic permittivity 4.4 (square of refractive index).", "Measured on Gd2O3 (Ia-3): electronic permittivity 4.41 (square of refractive index).", "Measured: refractive index 2.04 (B, at 589 nm)."], "structure": {"cell": {"a": 14.129, "b": 3.563, "c": 8.756, "beta": 100.1}, "sites": [["Gd", "4i", 0.1349, 0, 0.4883], ["Gd", "4i", 0.1905, 0, 0.1376], ["Gd", "4i", 0.4669, 0, 0.187], ["O", "2a", 0, 0, 0], ["O", "4i", 0.0281, 0, 0.6565], ["O", "4i", 0.2952, 0, 0.3756], ["O", "4i", 0.3249, 0, 0.029], ["O", "4i", 0.3719, 0, 0.7166]], "relaxed_in": "r²SCAN", "starting_structure": "a calculated one from the Materials Project"}, "ground_state": {"method": "r²SCAN", "program": "dft", "energy_above_hull_meV_per_atom": 21, "magnetic_order": "antiferromagnetic"}, "notes_on_the_results": {"notes": ["The field's k-mesh was a little too coarse. So HSE06's response is corrected by half of the change that PBEsol shows from that mesh to a converged one, since HSE06's electronic permittivity changed by about that share in our tests. Uncorrected, the mean electronic permittivity is 4.02.", "The remaining notes are on the crystal's structure and ground state.", "The crystal lies 21 meV per atom above another structure of this formula, a measured one (COD 4004084) in space group Ia-3."]}, "run_times": {"this_property": ["HSE06 single point (30 atoms, 8 k-points, spin-polarised): 2.7 min on 16 vCPUs (AMD EPYC).", "HSE06 DFPT permittivity and Born charges with their ground state (30 atoms, 8 k-points, spin-polarised): 15 min on 32 vCPUs (AMD EPYC).", "PBEsol single point (30 atoms, 24 k-points, spin-polarised): 95 s on 4 vCPUs (Intel Xeon).", "PBEsol single point (30 atoms, 108 k-points, spin-polarised): 56 s on 16 vCPUs (AMD EPYC).", "PBEsol single point with band energies, 3 runs (30 atoms, 108 k-points, spin-polarised): from 54 s (bands at 20 k-points) to 94 s (bands at 54 k-points) on 16 vCPUs (AMD EPYC), summing to 3.6 min.", "PBEsol DFPT permittivity and Born charges with their ground state, 2 runs (30 atoms, spin-polarised): 2.7 min (8 k-points) and 7.2 min (24 k-points, 64-point k-mesh for the field's response in a reduced basis) on 16 vCPUs (AMD EPYC).", "Together these used 13 vCPU-hours."]}}